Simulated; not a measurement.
{"formula": "CoAuF6", "space_group": "P-1", "property": "effective masses", "method": {"name": "r²SCAN+U+rVV10 without spin–orbit coupling or phonons, as the bare bands' conductivity masses, averaged over each edge's carriers at 300 K", "program": "The DFT code and BoltzTraP2 26.3.1"}, "notes": ["A carrier's mass is the harmonic mean over directions.", "The distance to the next band is the least at one k-point, among the states within 0.1 eV of the edge.", "Spin–orbit coupling on its heavy atoms can change the masses markedly.", "The moments are held in their order, which a real crystal may have lost at 300 K. Another order, even of nearly the same energy, can halve or double a heavy mass.", "Values are capped at 50 mₑ. A heavier mass is only rough, and the interpolation's noise can make it far too light.", "These masses can depend strongly on the U, and with the same U two codes differed by a quarter in one of our tests. Real carriers in such a crystal may hop as small polarons, which are left out.", "The remaining notes are on the crystal's structure and ground state.", "In our tests on five chlorides and bromides, the gap in r²SCAN with a U was up to 1.5 eV too narrow. We have tested no fluoride, whose gap may be several eV too narrow.", "r²SCAN+U+rVV10 can choose the wrong magnetic order, or give one to a crystal that really has none."], "caution": "Some of these results are doubtful; see the notes after them.", "structure": {"cell": {"a": 4.855, "b": 5.247, "c": 5.343, "alpha": 111.47, "beta": 91.17, "gamma": 121.39}, "sites": [["Co", "1a", 0, 0, 0], ["Au", "1f", 0.5, 0, 0.5], ["F", "2i", 0.081, 0.8152, 0.2465], ["F", "2i", 0.2455, 0.8499, 0.7507], ["F", "2i", 0.3731, 0.3923, 0.2036]], "relaxed_in": "r²SCAN+U+rVV10 (U = 2.3 eV on Co)", "starting_structure": "a calculated one from the Alexandria database"}, "values": {"electron_mass_mₑ": 2.9, "electron_masses_by_direction_mₑ": {"at 16° from c": 1.5, "at 15° from a": 3.0, "normal to the ac plane": 28}, "electron_mass_within_layers_mₑ": 2.0, "electron_density_of_states_mass_mₑ": 3.5, "effective_density_of_conduction_states_at_300_K_per_cm3": 1.6e+20, "distance_to_the_next_conduction_band_of_its_spin_eV": 0.35, "hole_mass_mₑ": 3.4, "hole_masses_by_direction_mₑ": {"at 12° from the normal to the ac plane": 1.2, "at 15° from [10−1]": 45, "at 6° from [101]": "over 50"}, "hole_mass_within_layers_mₑ": 27, "hole_density_of_states_mass_mₑ": 9.8, "effective_density_of_valence_states_at_300_K_per_cm3": 7.8e+20, "distance_to_the_next_valence_band_of_its_spin_eV": 0.28}, "ground_state": {"method": "r²SCAN+U+rVV10", "program": "dft", "energy_above_hull_meV_per_atom": 14, "magnetic_order": "antiferromagnetic"}, "notes_on_the_results": {"notes": ["Holes: 1.20 mₑ at 12° from the normal to the ac plane, 44.7 at 15° from [10−1] and 55 at 6° from [101], with a harmonic mean of 3.42. Within the layers the mass runs from 18.1 mₑ at 10° from [10−1] to 53 at 15° from [101], with a harmonic mean of 27.0, or 26.6 with the heavier counted as 50. Their density-of-states mass, with all bands and valleys, is 9.85 mₑ. At the edge's own wavevector, the next band of its spin lies 0.50 eV lower. Among the states within 0.1 eV of the edge, that vertical distance falls to about 0.28 eV.", "The gap of these bands, 1.81 eV, is well under HSE06's, 3.34, but HSE06 can overstate the gaps of such compounds, so either may be the nearer.", "The magnetic cell is twice as large as the crystal's primitive cell. That folds the bands, so the next band can be the same one, brought from another wavevector."], "on_the_method": {"known_error": "We have no test on magnets or on bands as narrow as its holes', whose masses depend strongly on the functional and the U, and whose real carriers often hop as small polarons."}}, "run_times": {"this_property": ["r²SCAN+U+rVV10 single point with band energies, 5 runs (16 atoms, 192 k-points, spin-polarised): from 31 s (bands at 142 k-points) to 47 s (bands at 305 k-points) on 16 vCPUs (AMD EPYC), summing to 3.2 min.", "BoltzTraP2, band interpolation and Boltzmann transport (16 atoms, 12 bands, 674 irreducible k-points): 15 s on 4 vCPUs (Intel Xeon).", "Together these used 53 vCPU-minutes."]}}